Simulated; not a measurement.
{"formula": "K3AgSn3Se8", "space_group": "P4/nbm", "property": "electric field gradients and quadrupole couplings", "method": {"name": "r²SCAN+rVV10", "program": "dft", "known_error": "In our tests on 74 crystals, 83 quadrupole couplings of various elements lay typically 10% from the measured ones, and within 25% four times in five, though small ones can be far off."}, "notes": ["The gradients are for atoms at rest. Vzz is the tensor's principal value of largest size. A coupling is the size of eQVzz/h, for the isotope's tabulated quadrupole moment Q (Stone, IAEA, INDC(NDS)-0833, 2021). A site's number counts its element's sites in the structure's order.", "Spin–orbit coupling is left out, which can move the gradients at and beside Sn. In our tests it moved some heavy elements' by next to nothing, and Bi's in Bi₂Se₃ by over half.", "The remaining notes are on the crystal's structure and ground state.", "r²SCAN+rVV10 puts Cu's and Ag's filled d levels too high, so such a compound's gap is typically 0.6 to 1.1 eV too narrow, and can close."], "caution": "Some of these results are doubtful; see the notes after them.", "structure": {"origin_choice": 2, "cell": {"a": 8.066, "c": 13.462}, "sites": [["K", "2a", 0.25, 0.25, 0], ["K", "4g", 0.25, 0.25, 0.2707], ["Ag", "2c", 0.75, 0.25, 0], ["Sn", "2d", 0.75, 0.25, 0.5], ["Sn", "4h", 0.75, 0.25, 0.2397], ["Se", "8m", 0.0682, 0.9318, 0.1365], ["Se", "8m", 0.0826, 0.9174, 0.6252]], "relaxed_in": "r²SCAN+rVV10", "starting_structure": "a calculated one from the Materials Project"}, "values": {"sites": {"K1": {"Vzz_1e21_V_per_m2": 1.18, "asymmetry": 0.0, "Vzz_axis": "along c (towards a neighbouring K)", "isotope": "39K", "quadrupole_coupling_size_MHz": 1.72, "highest_NQR_line_MHz": 0.859}, "K2": {"Vzz_1e21_V_per_m2": 1.04, "asymmetry": 0.0, "Vzz_axis": "along c (towards a neighbouring K)", "isotope": "39K", "quadrupole_coupling_size_MHz": 1.52, "highest_NQR_line_MHz": 0.76}, "Ag": {"Vzz_1e21_V_per_m2": -0.87, "asymmetry": 0.0}, "Sn1": {"Vzz_1e21_V_per_m2": -4.73, "asymmetry": 0.0}, "Sn2": {"Vzz_1e21_V_per_m2": 13.0, "asymmetry": 0.94}, "Se1": {"Vzz_1e21_V_per_m2": 34.9, "asymmetry": 0.43}, "Se2": {"Vzz_1e21_V_per_m2": -33.9, "asymmetry": 0.47}}}, "ground_state": {"method": "r²SCAN+rVV10", "program": "dft", "energy_above_hull_meV_per_atom": 1, "magnetic_order": "none"}, "notes_on_the_results": {"notes": ["Where the asymmetry is near 1, Vzz's sign and axis say little."]}, "run_times": {"this_property": ["r²SCAN+rVV10 single point with electric field gradients (30 atoms, 75 k-points): 27 s on 16 vCPUs (AMD EPYC)."]}}